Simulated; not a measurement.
{"formula": "Ta3VO8", "space_group": "Cm", "property": "magnetic ground state among collinear orders", "method": {"name": "r²SCAN+U (U = 1 eV on V)", "program": "dft", "known_error": "On oxides and halides with a U in our tests, it told rightly whether a magnet has a net moment or is an antiferromagnet in 158 of 184, missed measured ordered moments by 0.3 μB on average, and gave an order to 10 of 11 that really have none."}, "notes": ["The moments are spins alone, and a site's is that within a sphere whose radius is about 0.4 of its atom's shortest bond.", "A label such as Ta3 counts that element's sites, in the structure's order.", "The values with spin–orbit coupling rest on a further run, with no atom moved and the spins started along c. All the others leave it out."], "caution": "Some of these results are doubtful; see the notes after them.", "values": {"magnetic_order": "antiferromagnetic", "kind_of_order_is_decided_in_this_method": true, "net_moment_μB_per_formula_unit": 0.0, "site_moments_μB": {"Ta3": [0.04, -0.04], "V": [2.0, -2.0], "O4": [0.04, -0.04]}, "with_spin_orbit": {"sizes_of_spin_moments_μB": {"V": 2.0}}, "without_it_on_the_same_k_points": {"sizes_of_spin_moments_μB": {"V": 2.0}}, "list_of_orders": [{"order": "the ground state's order (spins opposed in all of the V–V pairs at 4.00 Å, half at 6.51 Å and all at 6.71 Å)", "energy_meV_per_magnetic_atom": -10.5}, {"order": "spins opposed in all of the V–V pairs at 4.00 Å, half at 6.51 Å and none at 6.71 Å", "energy_meV_per_magnetic_atom": -9.1}, {"order": "spins opposed in none of the V–V pairs at 4.00 Å, all at 6.51 Å and all at 6.71 Å", "energy_meV_per_magnetic_atom": -6.2}, {"order": "spins opposed in none of the V–V pairs at 4.00 Å, all at 6.51 Å and none at 6.71 Å", "energy_meV_per_magnetic_atom": -5.6}, {"order": "parallel spins", "energy_meV_per_magnetic_atom": 0}]}, "structure": {"cell": {"a": 12.369, "b": 4.004, "c": 6.694, "beta": 106.7}, "sites": [["Ta", "2a", 0, 0, 0], ["Ta", "2a", 0.1056, 0, 0.5918], ["Ta", "2a", 0.3169, 0, 0.0195], ["V", "2a", 0.4147, 0, 0.6051], ["O", "2a", 0.0643, 0, 0.2916], ["O", "2a", 0.1495, 0, 0.9384], ["O", "2a", 0.2627, 0, 0.6729], ["O", "2a", 0.3532, 0, 0.2974], ["O", "2a", 0.4787, 0, 0.9572], ["O", "2a", 0.5861, 0, 0.5971], ["O", "2a", 0.8286, 0, 0.9802], ["O", "2a", 0.9557, 0, 0.6689]], "relaxed_in": "r²SCAN+U (U = 1 eV on V)", "starting_structure": "a calculated one from the Alexandria database"}, "ground_state": {"method": "r²SCAN+U", "program": "dft", "energy_above_hull_meV_per_atom": 95}, "notes_on_the_results": {"notes": ["By their coarse meshes of k-points, the list's energies can be several meV off.", "Spins are opposed in all of the V–V pairs at 4.00 Å. The spins form alternating (1 1 −1) layers, 3.4 Å apart. The pairs that O bridges at over 140° are V–O–V at 4.00 Å (149°), all opposed.", "This is the lowest state found from seven collinear starts. The list's distances and energies, per V, are from rougher runs with fewer k-points, on the structure relaxed from parallel spins. With the two compared states relaxed and with the full k-points, this state lies 12.6 meV per V below parallel spins. The list leaves out further states, from −0.4 up.", "The electrons with a U may settle in several states, and this is the lowest that a search found in this cell.", "The crystal comes out as a metal with its U, which suits insulators: a U favours moments, and an order of charges or orbitals that would open a gap can be missed."]}}